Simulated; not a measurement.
{"formula": "C20H18N2O8", "space_group": "P-1", "property": "effective masses", "method": {"name": "r²SCAN+rVV10 without spin–orbit coupling or phonons, as the bare bands' conductivity masses, averaged over each edge's carriers at 300 K", "program": "The DFT code and BoltzTraP2 26.3.1"}, "notes": ["A carrier's mass is the harmonic mean over directions.", "The distance to the next band is the least at one k-point, among the states within 0.1 eV of the edge.", "A density-of-states mass gives the effective density of states at 300 K, and can lie under the conductivity mass where a band isn't parabolic.", "Coordinates of k are in the reciprocal axes of the conventional cell.", "The remaining notes are on the crystal's structure and ground state.", "In a crystal of molecules, the gap in r²SCAN+rVV10 was typically 35 to 45% narrower than by G₀W₀ in our tests."], "structure": {"cell": {"a": 3.676, "b": 9.808, "c": 12.531, "alpha": 76.22, "beta": 86.28, "gamma": 78.24}, "sites": [["C", "2i", -0.004, 0.0991, 0.1165], ["C", "2i", 0.0604, 0.0039, 0.9482], ["C", "2i", 0.0996, 0.4305, 0.3639], ["C", "2i", 0.1152, 0.3406, 0.2933], ["C", "2i", 0.1959, 0.5634, 0.3236], ["C", "2i", 0.3073, 0.6016, 0.2145], ["C", "2i", 0.328, 0.5069, 0.1463], ["C", "2i", 0.4409, 0.0086, 0.5498], ["C", "2i", 0.4646, 0.5441, 0.0347], ["C", "2i", 0.4932, 0.8684, 0.4095], ["H", "2i", 0.0093, 0.3951, 0.4478], ["H", "2i", 0.0363, 0.2369, 0.3163], ["H", "2i", 0.2068, 0.0884, 0.9078], ["H", "2i", 0.1911, 0.6378, 0.3756], ["H", "2i", 0.2105, 0.3043, 0.1382], ["H", "2i", 0.275, 0.0496, 0.7303], ["H", "2i", 0.2943, 0.9324, 0.603], ["H", "2i", 0.3865, 0.7042, 0.1817], ["H", "2i", 0.5169, 0.652, 0.0105], ["O", "2i", 0.1117, 0.9217, 0.7839], ["O", "2i", 0.1484, 0.2022, 0.069], ["O", "2i", 0.3377, 0.7765, 0.4664], ["O", "2i", 0.3892, 0.1372, 0.6913], ["N", "2i", 0.2267, 0.379, 0.1886]], "relaxed_in": "r²SCAN+rVV10", "starting_structure": "a measured one from the Crystallography Open Database"}, "values": {"electron_mass_mₑ": 5.9, "electron_masses_by_direction_mₑ": {"at 37° from [10−1]": 4.4, "at 21° from [101]": 5.6, "at 3° from the normal to the ac plane": 10}, "electron_density_of_states_mass_mₑ": 3.9, "effective_density_of_conduction_states_at_300_K_per_cm3": 1.9e+20, "conduction_bottom_at": "zone-boundary point k = (0.5, 0.5, 0.5)", "distance_to_the_next_conduction_band_eV": 0.62, "hole_mass_mₑ": 15, "hole_masses_by_direction_mₑ": {"at 15° from [11−1]": 8.4, "at 34° from a": 19, "at 13° from [1−10]": 31}, "hole_density_of_states_mass_mₑ": 14, "effective_density_of_valence_states_at_300_K_per_cm3": 1.3e+21, "valence_top_at": "near k = (0.2, 0.02, −0.18)", "distance_to_the_next_valence_band_eV": 0.0}, "ground_state": {"method": "r²SCAN+rVV10", "program": "dft", "energy_above_hull_meV_per_atom": 218, "magnetic_order": "none"}, "notes_on_the_results": {"notes": ["The remaining notes are on the crystal's structure and ground state.", "Its volume ends 8% smaller than in the measured structure from which it began. The calculation leaves out thermal and zero-point expansion."], "on_the_method": {"known_error": "We have no test on crystals of molecules or on bands as narrow as its electrons' and holes', whose masses depend strongly on the functional, and whose real carriers often hop as small polarons."}}, "run_times": {"this_property": ["r²SCAN+rVV10 single point with band energies, 6 runs (48 atoms, 24 k-points): from 8 s (bands at 1 k-point) to 59 s (bands at 320 k-points) on 16 vCPUs (Intel Xeon), summing to 3.3 min.", "BoltzTraP2, band interpolation and Boltzmann transport (48 atoms, 6 bands, 378 irreducible k-points): 5 s on 4 vCPUs (Intel Xeon).", "Together these used 53 vCPU-minutes."]}}